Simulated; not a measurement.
{"material": "amorphous Y₀.₉La₀.₁O₁.₅ on Si₃Ge", "family": "amorphous insulators on silicon, germanium and other cubic channels", "design": {"channel": "Si3Ge", "host": "Y", "guest": "La", "share": 0.1, "nitrogen": 0}, "what": "one periodic stack of amorphous Y₀.₉La₀.₁O₁.₅ and Si₃Ge(001), with two interfaces", "formula": "La4Y40Ge24O82Si64", "method": "A stack is periodic, with two abrupt interfaces on Si₃Ge(001), and has no native oxide, interlayer, hydrogen or fixed charge. The insulator has just enough extra anions to take the electrons of the faces' cut bonds. The channel is an unstrained, ordered cell of eight atoms, and not a random alloy. The insulator was melted and quenched between the faces by the learned potential PET-MAD, with every mass set to 25 u, under restraints that keep the channel whole, its back bonds free of anions, the anions apart and the film unpolarised. Then r²SCAN relaxed it for up to about eight steps at one k-point, with the channel's inner planes held, and lined up the two sides by the potentials at their atoms. The insulator's edges are medians over 6 cells of the glass alone, which PET-MAD quenched and r²SCAN relaxed. They are from PBE0 with 1/ε∞ of exact exchange, in one snapshot of PET-MAD's zero-point and 300 K vibrations. The channel's edges are HSE06's at r²SCAN's lattice, with the valence edge raised as spin–orbit coupling raises r²SCAN's. The code is our DFT code, but for the channel's lattice and spin–orbit shift and the glass's ε∞, which are VASP's.", "check_against_measurements": {"summary": "This method failed its check, against internal photoemission from one group on 12 channels and photoemission from seven groups on silicon. Between channels, a change in the insulator's conduction edge over the channel's valence edge was 0.68 eV off (root mean square), where 0.5 was allowed and predicting no change gives 0.70. A change of insulator was 0.69 eV off for electrons, against 0.64, and 0.87 for holes, against 0.92. Without silica, both were about twice as far off as predicting no change. Against internal photoemission, the conduction edges of insulators other than silica lay 0.5 eV too low on silicon, on average, and 0.5 eV too high on germanium. Barriers for holes were 0.7 eV too high on average, and Al₂O₃'s and HfO₂'s on silicon 0.9 to 2.3 eV too high. Nine of the alloy channels weren't compared, SiGe among them. The channel's gap, which the barrier for electrons subtracts, is unchecked, as are the density, the permittivity and the bonds.", "properties": {}}, "caveats": ["The potential feels no long-range field, and it sets where the ions near the interface end up, and so the interface's dipole. Melting eight pairs again in r²SCAN moved their mean barriers by up to 0.7 eV, and the standard errors leave that out.", "A stack has a gap if r²SCAN gives it over 0.3 eV at its one k-point. The others are averaged in, and the mean is unsound if they are the majority.", "By our own rule, a cell is partly crystallised if its cations' strongest Bragg peak is over half a perfect crystal's. Glassy ones have 0.15 to 0.4 of it, and some lie between.", "The hybrid's gaps of these glasses can miss those of real films by about 2 eV either way. Silica's is 9.9 eV against a measured 8.9 (Afanas'ev and Stesmans, 2000)."], "against_photoemission": "This very pair wasn't compared. In the check's Y₂O₃ on Si, the insulator's conduction edge over the channel's valence edge is 0.13 eV below the median of 2 series of measurements (whose values span 0.4 eV), and the barrier for holes is 0.14 eV below the median of 2 series of measurements (whose values span 0.8 eV). This design may miss by another amount.", "this_stack": {"electron_barrier_ev": 1.831, "hole_barrier_ev": 2.815, "r2scan_gap_at_one_k_point_ev": 1.138}, "mean_of_all_stacks": {"electron_barrier_ev": 1.807, "hole_barrier_ev": 2.84, "percent_with_a_gap": 100.0}, "partly_crystallised": false, "strongest_bragg_peak_of_the_cations": 0.307, "mean_atom_of_the_channel_faces": {"bonds_to_insulator_anions": 2.062, "bonds_to_insulator_cations": 0.0, "bonds_along_the_face": 0.0, "share_with_under_four_bonds": 0.0}, "largest_force_left_ev_angstrom": 0.083, "quench_ps": 14.1, "structure_from_learned_potential": {"lattice_angstrom": [[10.99, 0.0, 0.0], [0.0, 10.99, 0.0], [0.0, 0.0, 31.544]], "sites_fractional": [["Si", 0.9682, 0.9831, 0.4385], ["Si", 0.2731, 0.2666, 0.4409], ["Si", 0.0175, 0.5198, 0.4374], ["Si", 0.2306, 0.7191, 0.4405], ["Si", 0.5253, 0.0133, 0.4392], ["Si", 0.7316, 0.2202, 0.4366], ["Si", 0.4717, 0.4795, 0.438], ["Si", 0.7701, 0.7689, 0.4305], ["Ge", 0.1243, 0.369, 0.3957], ["Si", 0.38, 0.1245, 0.3973], ["Ge", 0.1229, 0.8721, 0.3989], ["Si", 0.3717, 0.6226, 0.3935], ["Ge", 0.6222, 0.3716, 0.3966], ["Si", 0.8724, 0.1212, 0.3914], ["Ge", 0.6228, 0.8767, 0.3907], ["Si", 0.8833, 0.6268, 0.3916], ["Si", 0.9987, 0.2487, 0.3495], ["Ge", 0.2505, 0.0003, 0.3523], ["Si", 0.0037, 0.753, 0.3488], ["Ge", 0.2477, 0.4976, 0.3486], ["Si", 0.4984, 0.248, 0.3501], ["Ge", 0.7497, 0.0, 0.3461], ["Si", 0.4963, 0.747, 0.3491], ["Ge", 0.7498, 0.4994, 0.3503], ["Si", 0.1236, 0.1264, 0.3049], ["Si", 0.3764, 0.3736, 0.3049], ["Si", 0.1236, 0.6264, 0.3049], ["Si", 0.3764, 0.8736, 0.3049], ["Si", 0.6236, 0.1264, 0.3049], ["Si", 0.8764, 0.3736, 0.3049], ["Si", 0.6236, 0.6264, 0.3049], ["Si", 0.8764, 0.8736, 0.3049], ["Si", 0.9986, 0.0014, 0.2623], ["Si", 0.2514, 0.2486, 0.2623], ["Si", 0.9986, 0.5014, 0.2623], ["Si", 0.2514, 0.7486, 0.2623], ["Si", 0.4986, 0.0014, 0.2623], ["Si", 0.7514, 0.2486, 0.2623], ["Si", 0.4986, 0.5014, 0.2623], ["Si", 0.7514, 0.7486, 0.2623], ["Ge", 0.1236, 0.3736, 0.2187], ["Si", 0.3764, 0.1264, 0.2187], ["Ge", 0.1236, 0.8736, 0.2187], ["Si", 0.3764, 0.6264, 0.2187], ["Ge", 0.6236, 0.3736, 0.2187], ["Si", 0.8764, 0.1264, 0.2187], ["Ge", 0.6236, 0.8736, 0.2187], ["Si", 0.8764, 0.6264, 0.2187], ["Si", 0.9986, 0.2486, 0.1742], ["Ge", 0.2514, 0.0014, 0.1742], ["Si", 0.9986, 0.7486, 0.1742], ["Ge", 0.2514, 0.5014, 0.1742], ["Si", 0.4986, 0.2486, 0.1742], ["Ge", 0.7514, 0.0014, 0.1742], ["Si", 0.4986, 0.7486, 0.1742], ["Ge", 0.7514, 0.5014, 0.1742], ["Si", 0.1236, 0.1264, 0.1307], ["Si", 0.3764, 0.3736, 0.1307], ["Si", 0.1236, 0.6264, 0.1307], ["Si", 0.3764, 0.8736, 0.1307], ["Si", 0.6236, 0.1264, 0.1307], ["Si", 0.8764, 0.3736, 0.1307], ["Si", 0.6236, 0.6264, 0.1307], ["Si", 0.8764, 0.8736, 0.1307], ["Si", 0.9973, 0.006, 0.086], ["Si", 0.2437, 0.2586, 0.0888], ["Si", 0.9979, 0.5042, 0.0846], ["Si", 0.2458, 0.7557, 0.0869], ["Si", 0.4956, 0.0056, 0.0882], ["Si", 0.7514, 0.2524, 0.0851], ["Si", 0.5019, 0.4993, 0.0895], ["Si", 0.7583, 0.7429, 0.0891], ["Ge", 0.1083, 0.364, 0.0409], ["Si", 0.3737, 0.1413, 0.0464], ["Ge", 0.1153, 0.8786, 0.0388], ["Si", 0.3838, 0.632, 0.0497], ["Ge", 0.6203, 0.3787, 0.0407], ["Si", 0.8873, 0.1415, 0.0403], ["Ge", 0.6285, 0.8707, 0.0516], ["Si", 0.877, 0.6353, 0.0375], ["Si", 0.9945, 0.23, 0.9787], ["Ge", 0.2285, 0.0433, 0.001], ["Si", 0.9726, 0.7801, 0.9884], ["Ge", 0.2665, 0.4965, 0.0078], ["Si", 0.4686, 0.2781, 0.999], ["Ge", 0.7631, 0.987, 0.0082], ["Si", 0.5151, 0.7463, 0.0071], ["Ge", 0.7194, 0.5316, 0.9936], ["O", 0.2908, 0.7528, 0.4858], ["O", 0.7927, 0.261, 0.4817], ["O", 0.9884, 0.7558, 0.6711], ["O", 0.6738, 0.396, 0.799], ["O", 0.5134, 0.4582, 0.6195], ["Y", 0.8783, 0.2339, 0.6795], ["Y", 0.5515, 0.6919, 0.6072], ["Y", 0.9768, 0.1312, 0.7751], ["O", 0.6583, 0.4178, 0.5457], ["O", 0.6223, 0.1246, 0.4541], ["O", 0.2423, 0.5804, 0.9595], ["O", 0.0217, 0.9587, 0.7388], ["Y", 0.719, 0.1965, 0.8164], ["Y", 0.2787, 0.7778, 0.9388], ["O", 0.9253, 0.4192, 0.6543], ["O", 0.8669, 0.8881, 0.6001], ["O", 0.7884, 0.0156, 0.7971], ["Y", 0.214, 0.2362, 0.685], ["O", 0.3777, 0.1601, 0.8779], ["O", 0.6916, 0.2095, 0.6009], ["O", 0.1987, 0.4455, 0.6728], ["O", 0.1532, 0.6159, 0.8657], ["Y", 0.9042, 0.6893, 0.6081], ["O", 0.4967, 0.2219, 0.9529], ["O", 0.4411, 0.8358, 0.9767], ["O", 0.5423, 0.522, 0.7312], ["O", 0.7923, 0.2026, 0.7425], ["O", 0.974, 0.9648, 0.8766], ["O", 0.3908, 0.6659, 0.7978], ["O", 0.7311, 0.4933, 0.9391], ["Y", 0.5118, 0.2303, 0.6367], ["Y", 0.4026, 0.4954, 0.6781], ["Y", 0.7268, 0.8316, 0.8156], ["O", 0.6876, 0.3255, 0.6729], ["Y", 0.7319, 0.4283, 0.6156], ["O", 0.717, 0.0202, 0.5432], ["O", 0.5394, 0.8835, 0.605], ["La", 0.0196, 0.9651, 0.6502], ["Y", 0.0437, 0.7868, 0.8592], ["O", 0.556, 0.0545, 0.6686], ["Y", 0.2596, 0.2097, 0.5604], ["O", 0.9314, 0.4691, 0.8742], ["Y", 0.6869, 0.6494, 0.712], ["O", 0.9701, 0.3702, 0.9614], ["Y", 0.088, 0.3512, 0.8357], ["O", 0.8856, 0.5047, 0.5748], ["Y", 0.1795, 0.7323, 0.5514], ["O", 0.0342, 0.4841, 0.7878], ["O", 0.6959, 0.8255, 0.7432], ["Y", 0.1922, 0.7045, 0.6614], ["Y", 0.2082, 0.5906, 0.7952], ["O", 0.3991, 0.6879, 0.6569], ["Y", 0.5048, 0.5136, 0.8121], ["O", 0.237, 0.8913, 0.685], ["Y", 0.6102, 0.3263, 0.7338], ["Y", 0.4482, 0.4493, 0.5514], ["O", 0.2169, 0.859, 0.6009], ["Y", 0.8392, 0.5239, 0.8111], ["O", 0.2097, 0.8792, 0.8834], ["O", 0.9902, 0.0489, 0.4833], ["O", 0.9253, 0.1633, 0.9373], ["O", 0.1249, 0.6161, 0.4519], ["La", 0.3592, 0.1806, 0.7988], ["O", 0.7047, 0.7049, 0.5545], ["O", 0.373, 0.374, 0.4537], ["O", 0.433, 0.7633, 0.8959], ["Y", 0.3767, 0.3457, 0.9066], ["Y", 0.9797, 0.763, 0.746], ["O", 0.1521, 0.7967, 0.799], ["Y", 0.3449, 0.8187, 0.8363], ["O", 0.0317, 0.2768, 0.7269], ["O", 0.5131, 0.5424, 0.4822], ["O", 0.0566, 0.1707, 0.6477], ["O", 0.1363, 0.1593, 0.8227], ["O", 0.6764, 0.0299, 0.9637], ["Y", 0.3772, 0.9448, 0.6384], ["O", 0.7196, 0.6277, 0.6439], ["O", 0.9841, 0.7461, 0.5404], ["Y", 0.0684, 0.4209, 0.6022], ["O", 0.3728, 0.9682, 0.7966], ["Y", 0.0232, 0.4743, 0.7153], ["O", 0.3235, 0.1395, 0.6259], ["O", 0.8207, 0.0385, 0.6729], ["O", 0.7081, 0.1741, 0.8853], ["O", 0.1401, 0.6434, 0.7287], ["O", 0.5624, 0.1607, 0.7706], ["Y", 0.2236, 0.9382, 0.75], ["La", 0.144, 0.0844, 0.8944], ["Y", 0.7841, 0.5441, 0.5175], ["O", 0.3736, 0.3869, 0.9828], ["O", 0.7124, 0.7149, 0.4741], ["O", 0.2092, 0.2235, 0.4848], ["O", 0.6647, 0.6367, 0.8346], ["Y", 0.7026, 0.003, 0.6141], ["O", 0.6052, 0.6548, 0.9789], ["Y", 0.598, 0.6522, 0.9012], ["O", 0.4259, 0.3038, 0.6951], ["Y", 0.079, 0.5169, 0.9219], ["O", 0.9051, 0.2632, 0.8284], ["O", 0.3105, 0.4078, 0.8098], ["Y", 0.8082, 0.0099, 0.9084], ["Y", 0.0017, 0.2506, 0.4949], ["O", 0.056, 0.262, 0.5568], ["O", 0.4911, 0.9325, 0.4793], ["O", 0.4947, 0.4883, 0.8819], ["Y", 0.5034, 0.7411, 0.5008], ["O", 0.264, 0.3955, 0.5744], ["O", 0.673, 0.875, 0.8826], ["Y", 0.6496, 0.2028, 0.5333], ["O", 0.8645, 0.8754, 0.4507], ["O", 0.4206, 0.6557, 0.5553], ["La", 0.4992, 0.0235, 0.9224], ["O", 0.9537, 0.4601, 0.4789], ["Y", 0.685, 0.0269, 0.7273], ["Y", 0.8263, 0.864, 0.5284], ["O", 0.1769, 0.3502, 0.8991], ["O", 0.8981, 0.7324, 0.8126], ["O", 0.2848, 0.9946, 0.9507], ["O", 0.2439, 0.1281, 0.7397], ["O", 0.8531, 0.585, 0.7393], ["O", 0.8717, 0.8868, 0.9761], ["O", 0.0343, 0.7284, 0.9448], ["Y", 0.8254, 0.3312, 0.9087], ["O", 0.4597, 0.2415, 0.5529], ["O", 0.1087, 0.6191, 0.6041], ["O", 0.1285, 0.1581, 0.975]]}, "structure_after_r2scan": {"lattice_angstrom": [[10.99, 0.0, 0.0], [0.0, 10.99, 0.0], [0.0, 0.0, 31.544]], "sites_fractional": [["Si", 0.9695, 0.9811, 0.4368], ["Si", 0.2746, 0.269, 0.4406], ["Si", 0.0157, 0.5182, 0.4364], ["Si", 0.23, 0.7143, 0.4408], ["Si", 0.5238, 0.0059, 0.4377], ["Si", 0.7293, 0.2147, 0.4361], ["Si", 0.4758, 0.4775, 0.4372], ["Si", 0.7724, 0.768, 0.4298], ["Ge", 0.1254, 0.3692, 0.3954], ["Si", 0.3796, 0.1235, 0.3976], ["Ge", 0.1246, 0.8692, 0.3991], ["Si", 0.3729, 0.621, 0.3939], ["Ge", 0.623, 0.3682, 0.396], ["Si", 0.8726, 0.1197, 0.3908], ["Ge", 0.6243, 0.8733, 0.3899], ["Si", 0.8838, 0.6265, 0.3908], ["Si", 0.9989, 0.2485, 0.3492], ["Ge", 0.2504, 0.0001, 0.3519], ["Si", 0.0044, 0.7529, 0.3484], ["Ge", 0.2485, 0.4982, 0.3484], ["Si", 0.4974, 0.246, 0.3497], ["Ge", 0.7493, 0.9994, 0.3456], ["Si", 0.4957, 0.7457, 0.3487], ["Ge", 0.7499, 0.4989, 0.3498], ["Si", 0.1236, 0.1264, 0.3049], ["Si", 0.3764, 0.3736, 0.3049], ["Si", 0.1236, 0.6264, 0.3049], ["Si", 0.3764, 0.8736, 0.3049], ["Si", 0.6236, 0.1264, 0.3049], ["Si", 0.8764, 0.3736, 0.3049], ["Si", 0.6236, 0.6264, 0.3049], ["Si", 0.8764, 0.8736, 0.3049], ["Si", 0.9986, 0.0014, 0.2623], ["Si", 0.2514, 0.2486, 0.2623], ["Si", 0.9986, 0.5014, 0.2623], ["Si", 0.2514, 0.7486, 0.2623], ["Si", 0.4986, 0.0014, 0.2623], ["Si", 0.7514, 0.2486, 0.2623], ["Si", 0.4986, 0.5014, 0.2623], ["Si", 0.7514, 0.7486, 0.2623], ["Ge", 0.1236, 0.3736, 0.2187], ["Si", 0.3764, 0.1264, 0.2187], ["Ge", 0.1236, 0.8736, 0.2187], ["Si", 0.3764, 0.6264, 0.2187], ["Ge", 0.6236, 0.3736, 0.2187], ["Si", 0.8764, 0.1264, 0.2187], ["Ge", 0.6236, 0.8736, 0.2187], ["Si", 0.8764, 0.6264, 0.2187], ["Si", 0.9986, 0.2486, 0.1742], ["Ge", 0.2514, 0.0014, 0.1742], ["Si", 0.9986, 0.7486, 0.1742], ["Ge", 0.2514, 0.5014, 0.1742], ["Si", 0.4986, 0.2486, 0.1742], ["Ge", 0.7514, 0.0014, 0.1742], ["Si", 0.4986, 0.7486, 0.1742], ["Ge", 0.7514, 0.5014, 0.1742], ["Si", 0.1236, 0.1264, 0.1307], ["Si", 0.3764, 0.3736, 0.1307], ["Si", 0.1236, 0.6264, 0.1307], ["Si", 0.3764, 0.8736, 0.1307], ["Si", 0.6236, 0.1264, 0.1307], ["Si", 0.8764, 0.3736, 0.1307], ["Si", 0.6236, 0.6264, 0.1307], ["Si", 0.8764, 0.8736, 0.1307], ["Si", 0.9983, 0.0027, 0.0858], ["Si", 0.2449, 0.2572, 0.0887], ["Si", 0.9992, 0.5015, 0.0851], ["Si", 0.2468, 0.7531, 0.0868], ["Si", 0.4962, 0.0041, 0.0884], ["Si", 0.7516, 0.2508, 0.085], ["Si", 0.502, 0.4979, 0.0891], ["Si", 0.7574, 0.7426, 0.0895], ["Ge", 0.106, 0.359, 0.0407], ["Si", 0.3721, 0.1356, 0.0459], ["Ge", 0.1139, 0.8705, 0.0383], ["Si", 0.3804, 0.6269, 0.0488], ["Ge", 0.6174, 0.3731, 0.0402], ["Si", 0.8834, 0.1338, 0.0402], ["Ge", 0.6249, 0.8672, 0.0518], ["Si", 0.8747, 0.6298, 0.0386], ["Si", 0.9869, 0.2131, 0.9787], ["Ge", 0.2261, 0.0347, 0.0016], ["Si", 0.9673, 0.7699, 0.9892], ["Ge", 0.2625, 0.4897, 0.0073], ["Si", 0.464, 0.2731, 0.9986], ["Ge", 0.76, 0.9792, 0.0078], ["Si", 0.514, 0.7417, 0.0075], ["Ge", 0.7163, 0.5279, 0.995], ["O", 0.2888, 0.7467, 0.4865], ["O", 0.7875, 0.2554, 0.4817], ["O", 0.9745, 0.7303, 0.669], ["O", 0.6644, 0.3728, 0.7968], ["O", 0.5028, 0.4351, 0.6178], ["Y", 0.8656, 0.2117, 0.677], ["Y", 0.5374, 0.6662, 0.6062], ["Y", 0.9868, 0.1184, 0.7713], ["O", 0.6441, 0.3942, 0.5444], ["O", 0.6211, 0.1173, 0.453], ["O", 0.2315, 0.5694, 0.9586], ["O", 0.0093, 0.9328, 0.7379], ["Y", 0.7168, 0.1744, 0.8135], ["Y", 0.2788, 0.7659, 0.9404], ["O", 0.9142, 0.3985, 0.6521], ["O", 0.851, 0.8615, 0.5988], ["O", 0.7681, 0.9885, 0.796], ["Y", 0.2011, 0.211, 0.6839], ["O", 0.3719, 0.1423, 0.8775], ["O", 0.6807, 0.1863, 0.5996], ["O", 0.1867, 0.4221, 0.6716], ["O", 0.1311, 0.5841, 0.8638], ["Y", 0.8931, 0.6641, 0.606], ["O", 0.4946, 0.2165, 0.9523], ["O", 0.442, 0.8307, 0.976], ["O", 0.5284, 0.4968, 0.729], ["O", 0.784, 0.1748, 0.7396], ["O", 0.97, 0.9456, 0.8754], ["O", 0.3832, 0.6446, 0.7994], ["O", 0.7288, 0.4868, 0.9407], ["Y", 0.4997, 0.206, 0.6346], ["Y", 0.3903, 0.4699, 0.6759], ["Y", 0.7243, 0.8032, 0.8151], ["O", 0.6759, 0.3036, 0.6714], ["Y", 0.7198, 0.4047, 0.6131], ["O", 0.7067, 0.9979, 0.5417], ["O", 0.5241, 0.8584, 0.6007], ["La", 0.006, 0.9408, 0.6479], ["Y", 0.0374, 0.7655, 0.859], ["O", 0.5441, 0.0284, 0.6659], ["Y", 0.2505, 0.1897, 0.5587], ["O", 0.917, 0.4367, 0.8747], ["Y", 0.6774, 0.619, 0.71], ["O", 0.9559, 0.3534, 0.9629], ["Y", 0.0789, 0.3359, 0.8375], ["O", 0.8711, 0.483, 0.5716], ["Y", 0.1696, 0.7098, 0.5497], ["O", 0.0304, 0.4598, 0.7861], ["O", 0.7123, 0.7943, 0.74], ["Y", 0.1806, 0.6837, 0.6598], ["Y", 0.198, 0.5728, 0.7944], ["O", 0.387, 0.6637, 0.6558], ["Y", 0.4978, 0.4914, 0.8128], ["O", 0.2263, 0.8714, 0.683], ["Y", 0.5972, 0.3015, 0.7322], ["Y", 0.4382, 0.4272, 0.5492], ["O", 0.2029, 0.8345, 0.5998], ["Y", 0.8324, 0.4934, 0.8093], ["O", 0.2038, 0.8559, 0.885], ["O", 0.9989, 0.0503, 0.4803], ["O", 0.9215, 0.1459, 0.9364], ["O", 0.1231, 0.6125, 0.453], ["La", 0.3476, 0.1574, 0.7982], ["O", 0.6845, 0.6827, 0.5516], ["O", 0.3748, 0.3759, 0.4553], ["O", 0.4303, 0.7486, 0.8962], ["Y", 0.3673, 0.3316, 0.9046], ["Y", 0.9541, 0.7419, 0.7423], ["O", 0.1529, 0.7757, 0.8014], ["Y", 0.3393, 0.8008, 0.8364], ["O", 0.0219, 0.2584, 0.7227], ["O", 0.5277, 0.5393, 0.4805], ["O", 0.0451, 0.146, 0.6459], ["O", 0.1313, 0.1446, 0.8248], ["O", 0.6753, 0.0204, 0.9625], ["Y", 0.3647, 0.9225, 0.6357], ["O", 0.7076, 0.6034, 0.6418], ["O", 0.9752, 0.7278, 0.5396], ["Y", 0.0591, 0.3993, 0.6012], ["O", 0.3614, 0.9463, 0.7941], ["Y", 0.0138, 0.4545, 0.7135], ["O", 0.3121, 0.1161, 0.6239], ["O", 0.8094, 0.0152, 0.6703], ["O", 0.7059, 0.1537, 0.8833], ["O", 0.127, 0.6292, 0.728], ["O", 0.5524, 0.1388, 0.7694], ["Y", 0.2109, 0.9089, 0.7487], ["La", 0.1367, 0.0662, 0.895], ["Y", 0.7657, 0.5225, 0.5142], ["O", 0.3672, 0.379, 0.982], ["O", 0.7161, 0.7132, 0.4735], ["O", 0.2092, 0.2256, 0.4842], ["O", 0.6593, 0.612, 0.833], ["Y", 0.6889, 0.9785, 0.6121], ["O", 0.6041, 0.6498, 0.9795], ["Y", 0.5975, 0.6392, 0.9008], ["O", 0.411, 0.2775, 0.6934], ["Y", 0.0662, 0.498, 0.9233], ["O", 0.9017, 0.2469, 0.8191], ["O", 0.3067, 0.3853, 0.8126], ["Y", 0.8043, 0.9891, 0.907], ["Y", 0.9989, 0.2484, 0.4924], ["O", 0.0495, 0.247, 0.5548], ["O", 0.4903, 0.9226, 0.4776], ["O", 0.4906, 0.472, 0.8825], ["Y", 0.505, 0.7337, 0.5039], ["O", 0.2574, 0.3736, 0.5752], ["O", 0.6819, 0.8399, 0.8832], ["Y", 0.641, 0.1817, 0.5318], ["O", 0.8655, 0.8751, 0.4503], ["O", 0.4095, 0.631, 0.5538], ["La", 0.493, 0.0161, 0.9238], ["O", 0.9464, 0.4564, 0.4765], ["Y", 0.682, 0.0007, 0.7268], ["Y", 0.8163, 0.8415, 0.5271], ["O", 0.1672, 0.3322, 0.9014], ["O", 0.8947, 0.706, 0.8113], ["O", 0.2807, 0.9844, 0.951], ["O", 0.2126, 0.1042, 0.7417], ["O", 0.8411, 0.5531, 0.738], ["O", 0.8681, 0.8778, 0.9766], ["O", 0.022, 0.7116, 0.9456], ["Y", 0.8078, 0.3136, 0.9127], ["O", 0.4509, 0.2179, 0.552], ["O", 0.0975, 0.5963, 0.6025], ["O", 0.1227, 0.1453, 0.9758]]}, "definitions": "The barrier for holes is the channel's valence edge less the insulator's, and that for electrons is the insulator's conduction edge less the channel's. By our own rule, the glass's valence edge passes over one filled level for every 20 anions, which in oxides usually puts it 0.2 to 0.7 eV under the highest, and with nitrogen can put it further. Its conduction edge passes over up to as many empty levels that are spread over fewer than ten atoms.", "run_times": ["r²SCAN and HSE06 on the channel's crystal in our DFT code (8 atoms): 120 s on 16 vCPUs (Intel Xeon).", "melt, quench and vibrations of the glass with PET-MAD, 6 runs (100 atoms): 885 to 1,551 s each on 4 vCPUs (AMD EPYC, Intel Xeon).", "r²SCAN relaxation of the glass in our DFT code, 6 runs (100 atoms): 104 to 495 s each on 16 vCPUs (AMD EPYC, Intel Xeon).", "levels of the glass in our DFT code, once with HSE06 and twice with dielectric-dependent PBE0, 6 runs (100 atoms): 211 to 516 s each on 16 vCPUs (AMD EPYC, Intel Xeon).", "melt and quench of the insulator on the channel with PET-MAD, 10 runs (214 atoms): 561 to 1,478 s each on 16 vCPUs (AMD EPYC, Intel Xeon).", "r²SCAN relaxation of the stack in our DFT code, 10 runs (214 atoms): 145 to 557 s each on 16 vCPUs (AMD EPYC, Intel Xeon)."]}